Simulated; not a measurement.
{"reaction": "Rh(thd)3 + NH3 → Rh(NH2)(thd)2 + Hthd", "what": "Exchange of thd in tris(2,2,6,6-tetramethyl-3,5-heptanedionato)rhodium with NH3, in the gas", "ligands": {"thd": "2,2,6,6-tetramethyl-3,5-heptanedionato", "NH2": "amido"}, "about": "Each species is calculated as one uncharged molecule in vacuum, in its lowest form found, whatever its form in a real solid, liquid or vapour. Molecules are chosen to fill series, and some have never been made.", "series": ["Exchange of X in RhX3 with NH3, in the gas"], "method": {"program": "The DFT code, in Gaussian basis sets, with all electrons and scalar relativity (X2C).", "structures": "Shapes, conformers and spins were searched with the learned potential OrbMol-v2. The lowest few of each spin were then relaxed in PBE0-D3(BJ), which also gave the harmonic vibrations. That used x2c-TZVPPall on C and H, and the energies' basis on other atoms.", "energies": "Single points on those structures, each with a search for lower electronic states, in x2c-TZVPPall (quadruple zeta from K on) with added diffuse functions, and with no counterpoise correction. Open shells are unrestricted, and so is a singlet where that lowers it. Each species has the spin that is lowest in ωB97M-V, which is the main method. ωB97M(2) is a double hybrid. Its second-order term can fail badly for a partly filled d shell, above all in the first row.", "thermal_terms": "An ideal gas at 1 bar, of rigid rotors with PBE0-D3(BJ)'s unscaled harmonic vibrations. The entropy of modes under about 100 cm⁻¹ is damped by Grimme's formula. Only one conformer counts, so entropies and free energies of floppy molecules are rough. All the methods share these terms, and the spin–orbit shift.", "charges_and_bond_orders": "Intrinsic charges and spin populations come from the DFT code's own form of intrinsic atomic orbitals, and bond orders are Wiberg–Mayer indices in similar orbitals.", "spin_orbit_coupling": "Its shift is that of self-consistent two-component PBE0, in a triple-zeta basis with spin–orbit core potentials on heavy atoms. A light degenerate radical has its first-order lowering instead, and a free F, Cl or Br atom has its hydride's shift plus that lowering (an atom's from the DFT code's built-in PBE atom)."}, "check_against_measurements": "This reaction counts as unchecked, as the check had too few cases like it. On 30 measured exchange enthalpies (nearly all the mean, per ligand, of replacing all of a centre's halides, methyls or hydrides with HF or water), ωB97M-V is off by a mean of 5 kJ/mol (11%), and passes the marks that were set beforehand.", "check_of_the_search": "Of 139 random reactions that were searched again, with 2.5 times the effort and other random starts, 0 of 263 species and 2 of 32 saddles came out over 4 kJ/mol lower. The largest fall in a barrier was 41 kJ/mol (13%). The reaction enthalpies moved by a mean of 0.1 kJ/mol (0.04%). That leaves out 1 whose repeat hadn't ended.", "products_less_reactants": {"enthalpy_at_298_K_kJ_per_mol": {"ωB97M-V": 164.0, "PBE0-D3(BJ)": 154.0, "r²SCAN-D4": 164.2, "ωB97M(2)": 171.7}, "agreement": "The 4 values agree on its sign. They span 18 kJ/mol, or 11% of ωB97M-V's.", "its_parts_kJ_per_mol": {"ωB97M-V electronic energy": 166.2, "spin–orbit shift": -0.1, "PBE0-D3(BJ) zero-point energy": 1.4, "heating to 298 K": -3.6}, "PBE0-D3(BJ)_entropy_at_298_K_J_per_mol_K": 80, "ωB97M-V_Gibbs_energy_at_1_bar_kJ_per_mol": {"298 K": 140, "500 K": 123, "700 K": 105}, "D3(BJ)_dispersion's_part_of_PBE0's_value_kJ_per_mol": 33.7}, "barrier": {"path": "One step, in the reactant's spin, in which one molecule of the co-reactant binds to the centre, and passes a hydrogen to the leaving ligand's donor atom. No other mechanism was searched, and one may be faster. Any complex of the two reactants isn't calculated here. Where a Lewis acid meets a base such as NH3 or H2O, the barrier from their complex can be higher by 100 kJ/mol or more.", "search": "It's the lowest found in 128 tries with the learned potential OrbMol-v2, refined in PBE0-D3(BJ). It was followed downhill to both sides in PBE0-D3(BJ) too.", "check_against_measurements": "This kind of step is unchecked, as the check had no such case. A check on 9 measured activation energies (of β-hydride elimination from alkyls of B, Al and Ga, and of the decay of SiH4, Si2H6 and GeH4) missed its marks, as only 5 gave a saddle in PBE0. With ωB97M-V added for such saddles, 9 of the same cases give one, and ωB97M-V is off by a mean of 10 kJ/mol (6.3%), and most on Si2H6, whose saddle lies under its products. Its changes between like molecules are 83% off, and too few are clear for a verdict.", "notes": ["In enthalpy the saddle lies below the separate products, so parting those takes more than this barrier."], "from_the_separate_reactants_to_the_saddle_without_tunnelling": {"enthalpy_at_298_K_kJ_per_mol": {"ωB97M-V": 110.9, "PBE0-D3(BJ)": 116.8, "r²SCAN-D4": 125.2, "ωB97M(2)": 121.3}, "agreement": "The 4 values agree on its sign. They span 14 kJ/mol, or 13% of ωB97M-V's.", "its_parts_kJ_per_mol": {"ωB97M-V electronic energy": 114.1, "spin–orbit shift": -0.1, "PBE0-D3(BJ) zero-point energy": 0.9, "heating to 298 K": -3.9}, "PBE0-D3(BJ)_entropy_at_298_K_J_per_mol_K": -142, "ωB97M-V_Gibbs_energy_at_1_bar_kJ_per_mol": {"298 K": 153, "500 K": 184, "700 K": 214}, "D3(BJ)_dispersion's_part_of_PBE0's_value_kJ_per_mol": -28.8}, "saddle_in_PBE0-D3(BJ)": {"imaginary_wavenumber_cm⁻¹": 183, "breaking": [{"bond": "N–H", "length_Å": 1.71, "order": 0.18}, {"bond": "Rh–O", "length_Å": 2.175, "order": 0.23}], "forming": [{"bond": "O–H", "length_Å": 1.035, "order": 0.59}, {"bond": "Rh–N", "length_Å": 1.981, "order": 0.7}], "moving_hydrogen's_intrinsic_charge_e": 0.39, "centre's_intrinsic_charge_e": 1.15, "atoms_Å": "Rh 0.000 0.000 0.000; C 3.994 -0.369 3.752; C 2.652 -0.925 3.296; C 1.584 -0.574 4.335; C 2.753 -2.447 3.171; C 2.175 -0.372 1.950; O 1.049 -0.813 1.589; C 2.968 0.517 1.218; C 2.680 1.078 -0.033; C 3.776 1.865 -0.756; C 4.402 2.909 0.169; C 3.200 2.567 -1.980; C 4.841 0.857 -1.203; O 1.598 0.973 -0.676; H 3.966 0.717 3.859; H 4.799 -0.630 3.063; H 4.246 -0.791 4.727; H 1.513 0.507 4.469; H 0.608 -0.945 4.024; H 1.842 -1.020 5.298; H 3.013 -2.881 4.140; H 3.526 -2.732 2.455; H 1.806 -2.871 2.841; H 3.931 0.762 1.632; H 5.134 3.495 -0.391; H 3.645 3.594 0.556; H 4.918 2.460 1.017; H 2.444 3.300 -1.694; H 4.001 3.089 -2.508; H 2.727 1.863 -2.662; H 5.304 0.360 -0.349; H 4.402 0.090 -1.844; H 5.622 1.370 -1.769; C 0.677 -3.616 -0.211; C 1.720 -3.270 -1.271; C 1.933 -4.505 -2.151; C 3.045 -2.900 -0.597; C 1.276 -2.093 -2.126; O 0.235 -1.408 -1.640; C 1.890 -1.788 -3.289; C 1.546 -0.681 -4.164; C 2.423 -0.469 -5.404; C 2.274 -1.689 -6.317; C 1.962 0.780 -6.139; C 3.887 -0.307 -4.991; O 0.591 0.045 -3.946; H -0.291 -3.831 -0.665; H 0.542 -2.813 0.510; H 1.008 -4.505 0.329; H 2.728 -4.363 -2.884; H 1.019 -4.769 -2.686; H 2.216 -5.350 -1.520; H 3.826 -2.728 -1.340; H 3.366 -3.713 0.059; H 2.945 -1.996 0.003; H 2.703 -2.433 -3.587; H 2.866 -1.544 -7.224; H 1.232 -1.831 -6.611; H 2.618 -2.606 -5.836; H 2.574 0.932 -7.030; H 0.918 0.696 -6.440; H 2.047 1.663 -5.504; H 4.018 0.554 -4.334; H 4.502 -0.148 -5.880; H 4.274 -1.187 -4.475; C -1.612 3.971 1.751; C -1.319 2.877 2.783; C -2.384 2.914 3.871; C 0.053 3.123 3.413; C -1.270 1.551 2.024; O -0.328 1.516 1.174; C -2.196 0.539 2.268; C -2.300 -0.676 1.579; C -3.348 -1.717 1.970; C -4.264 -1.270 3.100; C -2.585 -2.973 2.405; C -4.188 -2.030 0.729; O -1.576 -1.035 0.610; H -0.848 3.984 0.975; H -1.631 4.946 2.243; H -2.582 3.812 1.275; H -2.344 3.882 4.375; H -3.389 2.797 3.463; H -2.221 2.141 4.625; H 0.842 3.071 2.664; H 0.072 4.111 3.878; H 0.264 2.382 4.186; H -2.910 0.716 3.052; H -3.710 -1.071 4.019; H -4.982 -2.065 3.314; H -4.832 -0.375 2.835; H -1.940 -3.329 1.603; H -3.293 -3.763 2.665; H -1.963 -2.770 3.279; H -4.906 -2.820 0.959; H -4.746 -1.150 0.402; H -3.555 -2.359 -0.093; N -1.026 0.684 -1.550; H -0.173 -0.645 -2.208; H -2.011 0.774 -1.328; H -0.695 1.601 -1.827"}}, "rates": {"method": "Transition-state theory for this one path, with no tunnelling or recrossing, for a free precursor molecule in 100 Pa of the co-reactant. It's capped where the step or its reverse would outrun the collisions of hard spheres 5 Å across. Where the two bind by over about 90 kJ/mol, most of the precursor can be held as their complex, and reacts more slowly than this. It's the forward rate alone, in the high-pressure limit, so a small molecule at a reactor's pressure can be far slower, and a surface far faster. The rates aren't checked against measurements, and an error of 10 kJ/mol changes one 8-fold at 300 °C. The methods share their entropies, whose error can be tenfold too, and isn't in the spread.", "200 °C": {"log10_of_the_rate_per_s": {"ωB97M-V": -9.8, "PBE0-D3(BJ)": -10.5, "r²SCAN-D4": -11.4, "ωB97M(2)": -11.0}, "spread_across_methods_in_powers_of_ten": 1.6, "in_ωB97M-V": {"set_by": "the saddle", "ΔH_kJ_per_mol": 111, "log10_of_the_prefactor_of_exp(−ΔH/RT)_per_s": 2.5}}, "300 °C": {"log10_of_the_rate_per_s": {"ωB97M-V": -7.7, "PBE0-D3(BJ)": -8.2, "r²SCAN-D4": -9.0, "ωB97M(2)": -8.6}, "spread_across_methods_in_powers_of_ten": 1.3, "in_ωB97M-V": {"set_by": "the saddle", "ΔH_kJ_per_mol": 112, "log10_of_the_prefactor_of_exp(−ΔH/RT)_per_s": 2.5}}, "400 °C": {"log10_of_the_rate_per_s": {"ωB97M-V": -6.1, "PBE0-D3(BJ)": -6.6, "r²SCAN-D4": -7.3, "ωB97M(2)": -7.0}, "spread_across_methods_in_powers_of_ten": 1.1, "in_ωB97M-V": {"set_by": "the saddle", "ΔH_kJ_per_mol": 113, "log10_of_the_prefactor_of_exp(−ΔH/RT)_per_s": 2.6}}}, "species": [{"species": "Rh(thd)3", "name": "tris(2,2,6,6-tetramethyl-3,5-heptanedionato)rhodium", "formula": "C33H57O6Rh", "spin": "singlet", "spins_tried": ["singlet", "triplet", "quintet"], "starts_relaxed": {"by the learned potential": 86, "by DFT, until clearly higher": 6}, "in_PBE0-D3(BJ)": {"bonds_to_the_centre": [{"ligand": "thd", "count": 3, "binds": "by 2 of its 2 possible donor atoms", "distances_Å": {"Rh–O": [1.983, 1.984]}, "sum_of_those_bonds'_orders": 0.84, "ligand's_intrinsic_charge_e": -0.41}], "angles_degrees": {"O–Rh–O": [88, 89, 94, 176]}, "centre's_charge_e": {"intrinsic": 1.23, "Bader": 1.53}, "dipole_moment_D": 0.04, "highest_filled_level_eV": -6.07, "orbital_gap_eV": 5.12, "zero_point_energy_kJ_per_mol": 2234.4, "entropy_at_298_K_J_per_mol_K": 1070, "strongest_harmonic_infrared_bands_[cm⁻¹,km/mol]": [[1492, 395], [1566, 1041], [1629, 1382], [3047, 455], [3121, 472]], "atoms_Å": "Rh 0.000 0.000 0.000; C 4.906 2.200 0.792; C 3.759 1.980 -0.184; C 4.272 1.198 -1.398; C 3.215 3.336 -0.640; C 2.592 1.185 0.403; O 1.638 1.040 -0.413; C 2.640 0.693 1.711; C 1.654 -0.060 2.354; C 1.825 -0.506 3.807; C 3.155 -0.094 4.424; C 1.703 -2.032 3.841; C 0.680 0.119 4.609; O 0.559 -0.441 1.851; H 5.347 1.258 1.122; H 4.588 2.762 1.672; H 5.691 2.776 0.298; H 4.664 0.224 -1.097; H 3.471 1.038 -2.118; H 5.077 1.754 -1.883; H 4.010 3.913 -1.117; H 2.839 3.911 0.210; H 2.399 3.205 -1.350; H 3.523 0.919 2.279; H 3.198 -0.455 5.454; H 4.002 -0.525 3.887; H 3.273 0.991 4.449; H 2.508 -2.501 3.271; H 1.765 -2.385 4.873; H 0.753 -2.352 3.415; H 0.744 1.210 4.595; H -0.284 -0.173 4.194; H 0.732 -0.212 5.649; C -0.836 -0.446 -5.351; C -1.126 0.349 -4.086; C -2.635 0.354 -3.826; C -0.631 1.787 -4.267; C -0.454 -0.217 -2.834; O -0.687 0.472 -1.800; C 0.320 -1.378 -2.894; C 0.964 -2.007 -1.824; C 1.804 -3.267 -2.038; C 1.238 -4.362 -1.131; C 1.814 -3.761 -3.478; C 3.236 -2.932 -1.609; O 0.940 -1.634 -0.617; H -1.197 -1.473 -5.279; H 0.231 -0.468 -5.582; H -1.347 0.025 -6.194; H -2.870 0.930 -2.932; H -3.011 -0.662 -3.689; H -3.156 0.798 -4.678; H -0.838 2.380 -3.378; H -1.131 2.245 -5.123; H 0.446 1.809 -4.449; H 0.431 -1.836 -3.860; H 1.848 -5.264 -1.215; H 0.215 -4.615 -1.416; H 1.232 -4.036 -0.091; H 2.428 -4.662 -3.542; H 0.812 -4.019 -3.826; H 2.240 -3.023 -4.159; H 3.660 -2.149 -2.241; H 3.866 -3.820 -1.696; H 3.256 -2.586 -0.576; C -3.286 -2.858 1.685; C -3.809 -1.695 0.838; C -5.106 -1.176 1.443; C -4.076 -2.178 -0.591; C -2.701 -0.644 0.759; O -1.623 -1.104 0.285; C -2.922 0.670 1.179; C -2.005 1.724 1.136; C -2.376 3.114 1.654; C -3.809 3.220 2.157; C -2.167 4.108 0.509; C -1.413 3.440 2.800; O -0.823 1.666 0.694; H -2.364 -3.256 1.265; H -4.032 -3.655 1.719; H -3.085 -2.536 2.709; H -5.839 -1.986 1.467; H -4.966 -0.826 2.467; H -5.534 -0.362 0.853; H -3.163 -2.569 -1.041; H -4.830 -2.969 -0.580; H -4.446 -1.363 -1.217; H -3.896 0.893 1.573; H -4.533 3.003 1.370; H -3.992 4.240 2.502; H -3.997 2.549 2.997; H -1.144 4.060 0.139; H -2.370 5.123 0.858; H -2.842 3.893 -0.322; H -1.608 4.448 3.173; H -1.541 2.740 3.629; H -0.379 3.384 2.461"}}, {"species": "NH3", "name": "ammonia", "formula": "H3N", "smiles": "N", "spin": "singlet"}, {"species": "Rh(NH2)(thd)2", "name": "amidobis(2,2,6,6-tetramethyl-3,5-heptanedionato)rhodium", "formula": "C22H40NO4Rh", "spin": "singlet", "spins_tried": ["singlet", "triplet", "quintet"], "starts_relaxed": {"by the learned potential": 62, "by DFT, until clearly higher": 6}, "in_PBE0-D3(BJ)": {"bonds_to_the_centre": [{"ligand": "NH2", "count": 1, "distances_Å": {"Rh–N": 1.954}, "bond_order": 0.93, "relaxed_force_constant_N_per_m": 295, "ligand's_intrinsic_charge_e": -0.22}, {"ligand": "thd", "count": 2, "binds": "by 2 of its 2 possible donor atoms", "distances_Å": {"Rh–O": [1.986, 1.986]}, "sum_of_those_bonds'_orders": 0.81, "ligand's_intrinsic_charge_e": -0.45}], "angles_degrees": {"N–Rh–O": [91, 92], "O–Rh–O": [87, 93, 178]}, "centre's_charge_e": {"intrinsic": 1.08, "Bader": 1.3}, "dipole_moment_D": 1.39, "highest_filled_level_eV": -5.69, "orbital_gap_eV": 4.33, "zero_point_energy_kJ_per_mol": 1557.7, "entropy_at_298_K_J_per_mol_K": 844, "strongest_harmonic_infrared_bands_[cm⁻¹,km/mol]": [[1464, 364], [1568, 858], [1615, 986], [3047, 305], [3122, 310]], "atoms_Å": "Rh 0.000 0.000 0.000; N -0.631 1.680 0.774; H -1.573 1.472 1.103; H -0.774 2.294 -0.028; C -1.144 2.684 -3.623; C -1.504 1.207 -3.805; C -2.846 1.101 -4.516; C -0.428 0.520 -4.651; C -1.488 0.559 -2.420; O -0.363 0.644 -1.843; C -2.629 -0.055 -1.897; C -2.726 -0.712 -0.668; C -4.028 -1.384 -0.232; C -4.466 -0.726 1.079; C -5.151 -1.265 -1.254; C -3.725 -2.865 0.015; O -1.796 -0.828 0.185; H -1.099 3.177 -4.597; H -1.894 3.199 -3.018; H -0.176 2.788 -3.134; H -2.772 1.583 -5.492; H -3.138 0.062 -4.682; H -3.642 1.601 -3.960; H -0.661 -0.538 -4.797; H -0.373 0.993 -5.633; H 0.546 0.595 -4.171; H -3.511 -0.040 -2.510; H -3.686 -0.816 1.835; H -5.372 -1.210 1.451; H -4.685 0.334 0.932; H -4.889 -1.736 -2.203; H -5.420 -0.224 -1.444; H -6.039 -1.770 -0.869; H -3.410 -3.360 -0.906; H -4.622 -3.368 0.381; H -2.934 -2.978 0.755; C 0.123 -0.332 4.591; C 1.371 -0.912 3.919; C 2.600 -0.544 4.739; C 1.252 -2.436 3.844; C 1.402 -0.373 2.489; O 0.387 -0.708 1.809; C 2.472 0.400 2.032; C 2.637 0.896 0.738; C 3.890 1.678 0.346; C 4.548 0.952 -0.830; C 3.432 3.069 -0.101; C 4.901 1.821 1.476; O 1.815 0.761 -0.217; H -0.774 -0.606 4.037; H 0.175 0.757 4.640; H 0.039 -0.718 5.610; H 2.502 -0.968 5.740; H 3.517 -0.942 4.299; H 2.708 0.537 4.848; H 2.133 -2.875 3.370; H 0.372 -2.727 3.272; H 1.168 -2.850 4.851; H 3.257 0.606 2.736; H 3.848 0.848 -1.659; H 4.887 -0.044 -0.537; H 5.417 1.518 -1.174; H 2.728 2.994 -0.928; H 2.942 3.601 0.717; H 4.295 3.656 -0.424; H 5.764 2.384 1.114; H 5.262 0.851 1.825; H 4.486 2.364 2.327"}}, {"species": "Hthd", "name": "2,2,6,6-tetramethyl-3,5-heptanedione (enol)", "formula": "C11H20O2", "smiles": "CC(C)(C)C(=O)/C=C(\\O)C(C)(C)C", "spin": "singlet"}], "run_times": ["search over shapes, conformers and spins, with the learned potential OrbMol-v2, 4 runs (4 to 97 atoms): 11 to 5,142 s each on 4 vCPUs (AMD EPYC).", "PBE0-D3(BJ) relaxations and vibrations, in the DFT code, 2 runs (68 to 97 atoms): 267 to 268 s each on one H200.", "single points in four functionals, with PBE0's charges and bond orders, in the DFT code, 2 runs (68 to 97 atoms): 90 to 126 s each on one H200.", "PBE0-D3(BJ) relaxations and vibrations, in the DFT code (4 atoms): 7 s on 4 vCPUs (AMD EPYC).", "single points in four functionals, with PBE0's charges and bond orders, in the DFT code (4 atoms): 15 s on 4 vCPUs (AMD EPYC).", "PBE0-D3(BJ) relaxations and vibrations, in the DFT code (33 atoms): 122 s on 16 vCPUs (AMD EPYC).", "single points in four functionals, with PBE0's charges and bond orders, in the DFT code (33 atoms): 116 s on 16 vCPUs (AMD EPYC).", "PBE0 single points without and with spin–orbit coupling, in the DFT code, 3 runs (68 to 101 atoms): 113 to 302 s each on 32 vCPUs (AMD EPYC, Intel Xeon).", "PBE0 single points without and with spin–orbit coupling, in the DFT code (4 atoms): 3 s on 4 vCPUs (AMD EPYC).", "PBE0 single points without and with spin–orbit coupling, in the DFT code (33 atoms): 37 s on 8 vCPUs (AMD EPYC).", "search for the saddle point, with the learned potential OrbMol-v2, 2 runs (101 atoms): 13,850 to 24,249 s each on 4 vCPUs (AMD EPYC).", "PBE0-D3(BJ) saddle search and vibrations, in the DFT code (101 atoms): 3,099 s on one H100.", "single points in four functionals, with PBE0's charges and bond orders, in the DFT code (101 atoms): 203 s on one H100."]}